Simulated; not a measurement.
{"material": "amorphous SiO₂/largely crystalline HfO₂ with an oxide layer of 75% Gd and 25% Zr", "family": "dipole layers between amorphous silica and largely crystalline hafnia", "design": {"dopant": "Zr", "codopant": "Gd", "share": 75}, "added_cations_1e14_per_cm2": {"Gd": 5.44, "Zr": 1.81}, "method": "Learned potentials made this structure. NEP89 quenched the two films, and PET-MAD relaxed them, and then, with every mass set to 25 u, melted the middle of the stack at 5000 K, held it at 3200 K for 4.5 ps, cooled it to 1400 K in 9 ps and then to 100 K, and relaxed it. r²SCAN in VASP at 420 eV (PAW, Γ point, dipole correction) then relaxed it for up to 12 steps, towards 0.12 eV/Å. Atoms tagged 0 stayed where the potentials put them, and those tagged 2 moved as one body. A threshold shift is the vacuum step of a blank, which is the same stack with a layer of HfO₂, less this stack's. The learned potential is poor for open 4f shells, so it melted Y in place of Gd, and only the DFT relaxation tells the two apart. There Gd is trivalent, with its 4f electrons held in the core, so their levels are left out of the gap. Our DFT code has no PAW file of Eu, Gd or Yb with 4f in the core, so VASP calculated these cells. The undoped ones are our DFT code's.", "check_against_measurements": "This method missed its check: for six elements, differences between mean shifts were 0.32 V off, where 0.25 was allowed and predicting no change gives 0.44. That supports a large change's direction, and not its size. The other quantities are unchecked. Measured with Gd alone, in other stacks: about −0.35 V from a cap of unknown dose, though +0.11 V without the gate's silicon overlayer (Caraveo-Frescas et al., Applied Physics Letters, 2012). No measured shift was compared for Zr.", "limits": "There is no silicon channel, gate metal or fixed charge, and the layer was put at the interface by hand. The potentials have no explicit long-range electrostatics. PET-MAD's energies favour large dipoles more than r²SCAN's do, so it probably exaggerates differences between layers. The slab's free faces can set its gap. The melt's height is fixed by an assumed volume for each oxide, which the added thickness mostly repeats.", "note": "This is one small glass. Its step scatters from glass to glass by 0.6 to 1.2 V, depending on the layer, so only the mean of many is a prediction. A state's shares are of its weight inside VASP's PAW spheres, and another division would give other shares.", "zero_of_the_shifts": "The blank only adds HfO₂ to HfO₂, which should shift nothing, yet its vacuum step lies 0.26 ± 0.05 V from that of the stack with no layer, for an unknown cause. So the zero of these shifts is unsure by about that much, and those from the blank were mostly more negative than the measured ones. This layer's mean shift is negative from the blank and positive from the stack with no layer, so the calculation doesn't show which way it moves a threshold.", "threshold_shift_of_all_cells_V": {"mean": -0.244, "standard_error": 0.07, "cells": 128, "mean_from_the_stack_with_no_layer": 0.021}, "r2SCAN": {"vacuum_step_hafnia_less_silica_eV": -0.117, "slab_gap_eV": 4.055, "highest_filled_state_shares": {"O": 0.95, "Si": 0.0, "Hf": 0.05, "Gd": 0.0, "Zr": 0.0}, "lowest_empty_state_shares": {"O": 0.3, "Si": 0.14, "Hf": 0.02, "Gd": 0.5, "Zr": 0.02}, "threshold_shift_V": -0.985, "largest_force_left_eV_per_angstrom": 0.342, "dopants": {"Gd": {"effective_coordination_number": 5.48, "oxygen_bond_angstrom": 2.294, "share_of_its_oxygens_on_Si": 0.41, "share_of_its_oxygens_on_Hf": 0.62}, "Zr": {"effective_coordination_number": 4.42, "oxygen_bond_angstrom": 2.036, "share_of_its_oxygens_on_Si": 0.4, "share_of_its_oxygens_on_Hf": 0.4}}, "Si_O_Si_bridges": 42, "oxygens_on_one_Si": 12, "O_O_bonds": 0}, "structure_from_the_learned_potentials": {"cell_angstrom": [10.5, 10.5, 29.0], "elements": "O Si O Si O O Si Si O Si O Si O O O O Si O O O O Si Si O O O Si O O O O O Si O O O O Si O O O O Si O O Si Si Si O O O Si O O Si O O O O O O Si Si O O O O O Si Si Si Si O O O O O Hf O Hf O Hf O O O O Hf O O O Hf O O O Hf Hf O O O O O Hf O O O Hf O O O O O Hf Hf Hf Hf Hf Hf O O Hf O O O O Hf Hf O Hf O O Hf O Hf O O O O Hf Hf Hf O O O O Gd Zr Gd O O O O Zr O O Gd Gd O Gd Gd O O O O O O", "tags": "110001111000001110101000011001101010100010010100000011001001111111111100121211121111221212211211111221221222122112122122212212122222111122121211111111111111111111111", "positions_angstrom": [[2.493, 9.046, 13.354], [5.972, 1.702, 12.14], [5.775, 4.204, 5.455], [0.482, 7.724, 6.098], [7.397, 4.171, 7.465], [2.881, 3.542, 9.822], [5.821, 9.516, 11.022], [4.337, 6.198, 12.318], [7.487, 5.225, 9.894], [7.151, 4.893, 6.018], [1.87, 5.605, 8.333], [2.647, 4.184, 8.344], [4.549, 8.046, 6.356], [10.038, 4.964, 7.329], [7.166, 2.581, 9.532], [5.785, 3.48, 15.882], [6.398, 6.429, 9.747], [0.224, 9.252, 5.554], [7.506, 7.656, 9.612], [6.677, 8.81, 7.469], [4.982, 2.371, 10.992], [1.114, 0.074, 6.006], [10.056, 5.0, 5.698], [2.691, 8.866, 8.259], [0.391, 0.531, 7.374], [0.456, 7.421, 12.385], [3.453, 2.097, 10.534], [0.072, 7.45, 7.674], [1.223, 1.496, 5.225], [10.212, 5.755, 9.851], [7.588, 1.72, 11.803], [8.544, 4.627, 5.194], [3.013, 9.557, 9.732], [0.797, 4.043, 5.218], [3.179, 0.729, 9.691], [3.434, 2.932, 5.509], [6.77, 10.119, 9.806], [5.918, 7.465, 6.987], [4.088, 4.281, 7.608], [10.306, 6.548, 5.216], [3.755, 5.552, 18.085], [8.363, 1.619, 7.56], [0.286, 5.98, 8.354], [9.254, 3.568, 10.85], [2.669, 10.062, 6.06], [9.648, 6.804, 13.162], [9.507, 0.617, 8.182], [7.537, 9.067, 8.814], [5.611, 6.534, 8.279], [2.092, 7.518, 6.046], [8.942, 9.605, 8.287], [4.738, 3.371, 6.412], [5.782, 2.282, 13.623], [9.512, 1.218, 9.752], [7.131, 2.637, 7.949], [1.788, 3.089, 7.471], [2.496, 6.63, 15.702], [5.706, 2.26, 7.182], [6.842, 6.506, 6.05], [8.869, 3.504, 14.911], [4.44, 9.011, 10.286], [8.417, 2.206, 10.488], [10.292, 4.133, 14.559], [4.762, 7.17, 13.54], [2.488, 2.257, 11.796], [5.4, 6.172, 11.016], [5.436, 0.166, 12.125], [1.802, 9.202, 10.771], [1.288, 8.826, 12.296], [8.893, 5.148, 10.65], [1.808, 2.898, 5.834], [3.081, 8.616, 6.694], [0.403, 10.498, 18.214], [2.08, 8.996, 23.802], [10.36, 2.577, 17.873], [5.58, 8.994, 23.798], [1.781, 7.871, 19.27], [9.097, 4.07, 18.473], [0.308, 5.394, 18.051], [3.83, 2.596, 23.364], [7.28, 0.23, 18.008], [3.778, 1.533, 19.702], [3.917, 0.331, 18.111], [0.865, 3.969, 15.765], [3.833, 4.066, 21.973], [7.332, 4.065, 21.982], [2.1, 5.218, 16.939], [2.088, 6.553, 23.747], [2.122, 5.526, 20.236], [0.329, 4.069, 21.986], [7.329, 2.592, 23.369], [9.094, 5.381, 20.152], [5.639, 0.157, 20.109], [9.079, 6.552, 23.754], [3.846, 6.764, 19.657], [0.274, 1.496, 19.589], [5.112, 8.972, 15.614], [2.949, 1.801, 14.665], [5.593, 7.977, 19.949], [2.083, 3.745, 23.794], [7.334, 1.34, 21.783], [5.59, 9.368, 18.462], [3.838, 6.594, 21.788], [0.322, 1.343, 21.788], [3.928, 8.248, 18.125], [5.582, 5.183, 22.27], [0.327, 9.314, 21.988], [7.333, 6.592, 21.792], [10.218, 5.739, 14.235], [3.828, 9.314, 21.982], [9.078, 3.743, 23.802], [4.253, 3.299, 14.642], [0.381, 6.541, 19.73], [3.831, 7.845, 23.375], [2.276, 9.528, 18.264], [0.33, 7.848, 23.382], [9.08, 5.184, 22.278], [2.14, 0.124, 20.16], [5.581, 1.3, 23.734], [7.33, 7.844, 23.378], [3.829, 1.339, 21.782], [9.016, 0.187, 20.034], [7.332, 9.312, 21.984], [5.581, 6.55, 23.748], [8.93, 9.415, 18.286], [0.328, 2.596, 23.372], [2.141, 2.394, 18.977], [5.581, 10.428, 22.265], [0.332, 6.595, 21.796], [9.078, 8.996, 23.806], [2.078, 10.432, 22.271], [5.577, 3.742, 23.795], [7.324, 6.777, 19.609], [9.277, 7.864, 19.523], [7.562, 2.826, 17.837], [9.025, 2.728, 19.988], [2.078, 1.304, 23.739], [9.078, 10.432, 22.272], [7.298, 1.58, 19.561], [2.083, 5.185, 22.272], [7.227, 8.208, 18.085], [9.076, 1.301, 23.745], [7.487, 5.417, 18.129], [5.574, 5.488, 20.061], [1.338, 1.301, 13.352], [9.586, 9.824, 14.759], [6.539, 8.604, 14.007], [0.195, 9.947, 12.825], [3.259, 3.639, 16.45], [0.115, 1.029, 15.139], [3.99, 4.648, 13.048], [3.316, 8.372, 15.132], [0.563, 3.469, 13.252], [7.764, 0.023, 14.677], [5.599, 4.254, 17.975], [1.944, 4.51, 11.867], [9.58, 8.96, 16.483], [7.458, 2.131, 15.616], [1.607, 1.93, 16.61], [8.832, 5.93, 12.053], [5.447, 2.641, 19.437], [2.881, 6.384, 11.648], [2.194, 9.61, 16.264], [6.584, 8.464, 11.902], [8.765, 7.948, 13.875]]}, "structure_after_r2SCAN": {"cell_angstrom": [10.5, 10.5, 29.0], "elements": "O Si O Si O O Si Si O Si O Si O O O O Si O O O O Si Si O O O Si O O O O O Si O O O O Si O O O O Si O O Si Si Si O O O Si O O Si O O O O O O Si Si O O O O O Si Si Si Si O O O O O Hf O Hf O Hf O O O O Hf O O O Hf O O O Hf Hf O O O O O Hf O O O Hf O O O O O Hf Hf Hf Hf Hf Hf O O Hf O O O O Hf Hf O Hf O O Hf O Hf O O O O Hf Hf Hf O O O O Gd Zr Gd O O O O Zr O O Gd Gd O Gd Gd O O O O O O", "tags": "110001111000001110101000011001101010100010010100000011001001111111111100121211121111221212211211111221221222122112122122212212122222111122121211111111111111111111111", "positions_angstrom": [[2.615, 8.932, 13.3], [5.99, 1.743, 12.013], [5.775, 4.204, 5.455], [0.482, 7.724, 6.098], [7.397, 4.171, 7.465], [2.875, 3.558, 9.81], [5.832, 9.554, 11.018], [4.391, 6.234, 12.356], [7.475, 5.219, 9.843], [7.151, 4.893, 6.018], [1.87, 5.605, 8.333], [2.647, 4.184, 8.344], [4.549, 8.046, 6.356], [10.038, 4.964, 7.329], [7.209, 2.585, 9.52], [5.922, 3.484, 15.676], [6.396, 6.433, 9.749], [0.224, 9.252, 5.554], [7.488, 7.671, 9.636], [6.677, 8.81, 7.469], [5.073, 2.511, 10.86], [1.114, 0.074, 6.006], [10.056, 5.0, 5.698], [2.691, 8.866, 8.259], [0.391, 0.531, 7.374], [0.528, 7.33, 12.183], [3.538, 2.137, 10.49], [0.072, 7.45, 7.674], [1.223, 1.496, 5.225], [10.197, 5.748, 9.83], [7.62, 1.653, 11.748], [8.544, 4.627, 5.194], [3.093, 9.569, 9.703], [0.797, 4.043, 5.218], [3.265, 0.746, 9.663], [3.434, 2.932, 5.509], [6.797, 10.134, 9.796], [5.918, 7.465, 6.987], [4.088, 4.281, 7.608], [10.306, 6.548, 5.216], [3.771, 5.708, 17.79], [8.363, 1.619, 7.56], [0.286, 5.98, 8.354], [9.254, 3.574, 10.828], [2.669, 10.062, 6.06], [9.775, 6.713, 13.031], [9.507, 0.617, 8.182], [7.537, 9.067, 8.814], [5.611, 6.534, 8.279], [2.092, 7.518, 6.046], [8.942, 9.605, 8.287], [4.738, 3.371, 6.412], [5.845, 2.296, 13.498], [9.558, 1.221, 9.736], [7.131, 2.637, 7.949], [1.788, 3.089, 7.471], [2.487, 6.649, 15.492], [5.706, 2.26, 7.182], [6.842, 6.506, 6.05], [8.987, 3.513, 14.901], [4.514, 8.972, 10.216], [8.459, 2.196, 10.471], [10.419, 3.966, 14.388], [4.864, 7.146, 13.614], [2.655, 2.3, 11.802], [5.458, 6.222, 11.058], [5.294, 0.28, 11.943], [1.902, 9.222, 10.747], [1.419, 8.697, 12.23], [8.873, 5.14, 10.609], [1.808, 2.898, 5.834], [3.081, 8.616, 6.694], [0.417, 10.656, 17.949], [2.095, 9.091, 23.456], [10.392, 2.72, 17.594], [5.595, 9.089, 23.452], [1.79, 7.967, 19.051], [9.093, 4.181, 18.172], [0.308, 5.499, 17.71], [3.846, 2.692, 23.018], [7.321, 0.373, 17.611], [3.811, 1.591, 19.388], [3.817, 0.467, 17.729], [1.098, 3.908, 15.504], [3.848, 4.161, 21.627], [7.347, 4.16, 21.636], [2.128, 5.231, 16.736], [2.104, 6.648, 23.401], [2.107, 5.6, 19.884], [0.345, 4.164, 21.64], [7.344, 2.687, 23.023], [9.118, 5.467, 19.819], [5.637, 0.218, 19.698], [9.094, 6.647, 23.408], [3.826, 6.893, 19.338], [0.24, 1.66, 19.307], [5.287, 9.056, 15.73], [3.131, 1.743, 14.598], [5.556, 8.062, 19.45], [2.099, 3.84, 23.448], [7.349, 1.435, 21.437], [5.568, 9.444, 17.918], [3.853, 6.69, 21.442], [0.338, 1.438, 21.442], [3.827, 8.345, 17.721], [5.598, 5.279, 21.924], [0.343, 9.41, 21.642], [7.348, 6.688, 21.446], [10.488, 5.541, 13.886], [3.844, 9.41, 21.636], [9.093, 3.839, 23.456], [4.357, 3.29, 14.543], [0.373, 6.624, 19.406], [3.846, 7.941, 23.029], [2.219, 9.612, 18.037], [0.345, 7.943, 23.036], [9.095, 5.28, 21.932], [2.212, 0.169, 19.846], [5.596, 1.396, 23.388], [7.345, 7.94, 23.032], [3.844, 1.435, 21.436], [9.008, 0.287, 19.721], [7.347, 9.407, 21.638], [5.597, 6.646, 23.402], [8.936, 9.506, 18.039], [0.344, 2.692, 23.026], [2.137, 2.504, 18.8], [5.596, 10.523, 21.919], [0.347, 6.69, 21.45], [9.093, 9.091, 23.46], [2.094, 10.527, 21.925], [5.593, 3.838, 23.449], [7.306, 6.888, 19.271], [9.265, 7.956, 19.249], [7.567, 2.938, 17.636], [9.032, 2.826, 19.697], [2.093, 1.4, 23.393], [9.094, 10.527, 21.926], [7.288, 1.656, 19.262], [2.098, 5.28, 21.926], [7.267, 8.336, 17.744], [9.091, 1.397, 23.399], [7.507, 5.553, 17.798], [5.594, 5.602, 19.766], [1.572, 1.106, 13.258], [9.767, 9.759, 14.66], [6.745, 8.443, 14.127], [0.303, 9.792, 12.769], [3.43, 3.686, 16.342], [0.195, 1.015, 14.982], [4.043, 4.676, 13.019], [3.426, 8.381, 15.16], [0.568, 3.193, 13.092], [7.917, -0.095, 14.548], [5.578, 4.342, 17.719], [1.952, 4.543, 11.917], [9.753, 8.879, 16.378], [7.557, 2.037, 15.529], [1.768, 1.882, 16.48], [8.78, 5.95, 11.989], [5.459, 2.715, 19.188], [2.945, 6.461, 11.688], [2.14, 9.661, 15.998], [6.617, 8.61, 12.001], [8.967, 7.807, 13.878]]}, "run_times": ["melt and quench of 2 cells with the learned potential PET-MAD, 64 runs (165 atoms): 2,067 to 12,737 s each on 4 vCPUs (AMD EPYC, Intel Xeon).", "r²SCAN relaxation in VASP, 128 runs (165 atoms): 1,001 to 4,158 s each on 16 vCPUs (AMD EPYC, Intel Xeon).", "HSE06 single point in VASP, 4 runs (165 atoms): 1,374 to 1,859 s each on 16 vCPUs (AMD EPYC, Intel Xeon)."]}